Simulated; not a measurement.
{"formula": "Cu2GeS3", "space_group": "Imm2", "property": "vacancy", "of": {"defect": "Cu vacancy", "charge": 0}, "method": {"name": "r²SCAN supercell, relaxed in a fixed cell", "program": "dft", "known_error": "In 25 pure metals the vacancy's energy was 0.3 eV from the measured one on average and up to 1.1 eV off; no alloy or metallic compound was checked, and of magnetic compounds only two oxides, whose O vacancies were 0.3 and 0.9 eV too high."}, "notes": ["It is in a supercell of 54 atoms that repeats every 11.1 Å.", "In the compound the chemical potential of Cu is at most its element's, and wherever it is lower, the vacancy costs less by as much.", "The remaining notes are on the crystal's structure and ground state.", "r²SCAN puts Cu's and Ag's filled d levels too high, so such a compound's gap is typically 0.6 to 1.1 eV too narrow, and can close."], "values": {"formation_energy_with_its_atom_put_in_its_element_eV": 0.5, "the_same_with_no_atom_moved_eV": 0.66, "element_as": "fcc Cu (space group Fm-3m)", "change_of_net_moment_muB": 0.0}, "structure": {"cell": {"a": 3.748, "b": 11.105, "c": 5.277}, "sites": [["Cu", "4d", 0, 0.3334, 0], ["Ge", "2a", 0, 0, 0.0304], ["S", "2b", 0, 0.5, 0.2591], ["S", "4d", 0, 0.1678, 0.2562]], "relaxed_in": "r²SCAN", "starting_structure": "a calculated one from the Materials Project"}, "ground_state": {"method": "r²SCAN", "program": "dft", "energy_above_hull_meV_per_atom": 11, "magnetic_order": "none"}, "notes_on_the_results": {"notes": ["Relaxing moves the nearest atoms: 4 S by 0.07 Å inwards on average.", "A learned potential (PET-OMat) gave DFT its first guess, and found no other low minimum by pushing the atoms around this vacancy."]}, "run_times": {"this_property": ["The learned potential PET-OMat, relaxations of a supercell with a vacancy (53 atoms, 1 defect position): 32 s on 16 vCPUs (AMD EPYC).", "r²SCAN relaxation in a fixed cell, 2 runs (16 k-points, 4 steps): 31 s (53 atoms) and 34 s (54 atoms) on 16 vCPUs (AMD EPYC).", "r²SCAN single point, 4 runs (53 atoms): from 23 s (16 k-points) to 2.6 min (144 k-points) on 16 vCPUs (AMD EPYC), summing to 4.6 min.", "r²SCAN single point, 2 runs (6 atoms): 7 s (144 k-points) and 27 s (1,296 k-points) on 4 vCPUs (AMD EPYC).", "Together these used 1.7 vCPU-hours.", "Its runs, timed or not, include those on the perfect crystal, but not any shared ones behind its element's energy."]}}